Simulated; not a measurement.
{"formula": "Pd7Zn3", "space_group": "C2/m", "property": "plasma frequency and Fermi velocity", "method": {"name": "r²SCAN", "program": "The DFT code and BoltzTraP2 26.3.1", "known_error": "In our tests on 28 metals, its plasma frequencies missed the measured ones by 13% in the median and were mostly too high, most of all in the magnets Fe and FeSn, at 1.7 and 2.6 times the measured."}, "notes": ["BoltzTraP2 interpolated the bands from 3128 irreducible k-points. The sums over the Fermi surface are at 300 K, without spin–orbit coupling. The plasma frequency is Drude's, unscreened. All electrons are taken to have one mean free path λ, which isn't calculated. Correlations that make electrons heavier are left out."], "values": {"plasma_frequency_eV": 3.97, "rms_fermi_velocity_1e5_m_per_s": 4.69, "resistivity_times_mean_free_path_1e-16_ohm_m2": 16.6, "lowest_plasma_frequency_eV": 3.38, "highest_plasma_frequency_eV": 4.41, "resistivity_times_mean_free_path_along_best_axis_1e-16_ohm_m2": 13.6, "resistivity_times_mean_free_path_along_worst_axis_1e-16_ohm_m2": 21.0}, "structure": {"cell": {"a": 13.445, "b": 4.168, "c": 5.33, "beta": 104.7}, "sites": [["Pd", "2a", 0, 0, 0], ["Pd", "4i", 0.2056, 0, 0.6474], ["Pd", "4i", 0.3806, 0, 0.1187], ["Pd", "4i", 0.4127, 0, 0.6376], ["Zn", "2c", 0, 0, 0.5], ["Zn", "4i", 0.1934, 0, 0.1554]], "relaxed_in": "r²SCAN", "starting_structure": "a calculated one from the Alexandria database"}, "ground_state": {"method": "r²SCAN", "program": "dft", "energy_above_hull_meV_per_atom": 20, "magnetic_order": "none"}, "notes_on_the_results": {"notes": ["The plasma frequency is 4.41 eV at 7° from the normal to the ab plane, 4.04 along b and 3.38 at 7° from a, with a root mean square of 3.97. On their own k-mesh, these sums have 0.39 states per eV and atom at the Fermi level.", "The resistivity times λ is 13.6 × 10⁻¹⁶ Ω m² at 3° from c, 16.7 along b and 21.0 at 3° from the normal to the bc plane, with a harmonic mean of 16.6."]}, "run_times": {"this_property": ["r²SCAN single point with band energies, 10 runs (10 atoms, 360 k-points): from 13 s (bands at 429 k-points) to 29 s (bands at 1,043 k-points) on 16 vCPUs (AMD EPYC), summing to 3.3 min.", "BoltzTraP2, band interpolation and Boltzmann transport, 4 runs (10 atoms, 6 bands): from 6 s (164 irreducible k-points) to 56 s (3,128 irreducible k-points) on 4 vCPUs (AMD EPYC), summing to 80 s.", "Together these used 58 vCPU-minutes."]}}